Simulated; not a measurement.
{"title": "The residual resistivity of amorphous Zr4Al3", "composition, at.%": {"Zr": 57.1, "Al": 42.9}, "the perfect crystal": "Zr4Al3 (space group P6/mmm), P6/mmm (191)", "series": ["The residual resistivity of amorphous Zr–Al", "The residual resistivity of Zr4Al3 (space group P6/mmm) as it loses its order", "The residual resistivity of amorphous aluminides"], "method": "The Kubo–Greenwood formula, summed by our own script on the levels and velocities of plane-wave PAW DFT in VASP 6.6.1, in r²SCAN, PBEsol and LDA, all on structures that PBEsol relaxed at 400 eV on 2×2×2 k-points. Each method has one self-consistent run on each cell, on 8 other inequivalent k-points, at 400 eV, with a Gaussian smearing of 0.1 eV and the PBE PAW datasets Al and Zr_sv. The runs have no spin, and no moments were tried. A periodic cell conducts perfectly by itself, so each one's conductivity, as a mean over directions, was summed with an added scattering rate η of 0.1 to 0.5 eV (a Lorentzian's half width), and fitted to 1/(ρ + aη) + cη. The result is the cells' mean ρ, and the extrapolation is our own. The atoms are at rest, so it leaves out phonons, as well as grain boundaries, surfaces, spin–orbit coupling and localisation beyond the cell.", "structures found by": "Three glasses of 140 atoms in a cube were quenched on the learned potential PET-MAD-XS, which has no spin, with every mass set to 40 u. Each random packing was held at 3200 K for 4 ps, cooled to 960 K at a fixed volume, in 20 ps, and then further at zero pressure. The learned potential PET-MAD relaxed its atoms, and PBEsol then relaxed those and its volume. That is a far faster quench than any real one, and a deposited film may be less dense, differently ordered, partly crystalline or of several phases.", "our tests": "We haven't tested the size of the glass's cell, or the speed of its quench.", "lab check": "This method missed its lab check on glasses. r²SCAN (or PBEsol, for one with moments) was off by a factor of 1.5 on average, where our limit for passing is 1.35, against the measured resistivities of 14 amorphous alloys of transition metals with Si, Al or N. It was too low for 12 of them, and sevenfold too low for the richest in Si. It also put two of Ti with Si in the wrong order, among three pairs that differ only in composition. All were of two elements, only one had N, and none had Cu, Ru, Rh, Ir, B, C, O or two transition metals.", "results": {"r²SCAN": {"the residual resistivity, in µΩ·cm": 190, "the same from each cell alone, µΩ·cm": [192, 190, 188], "the same from η of 0.2 to 0.6 eV, µΩ·cm": 189, "states at the Fermi level, per eV and atom": 0.75, "the perfect crystal's states there": 0.46, "energy over the perfect crystal, eV per atom": 0.233}, "PBEsol": {"the residual resistivity, in µΩ·cm": 176, "the same from each cell alone, µΩ·cm": [178, 177, 174], "the same from η of 0.2 to 0.6 eV, µΩ·cm": 175, "states at the Fermi level, per eV and atom": 0.83, "the perfect crystal's states there": 0.54, "energy over the perfect crystal, eV per atom": 0.219}, "LDA": {"the residual resistivity, in µΩ·cm": 174, "the same from each cell alone, µΩ·cm": [175, 174, 171], "the same from η of 0.2 to 0.6 eV, µΩ·cm": 173, "states at the Fermi level, per eV and atom": 0.84, "the perfect crystal's states there": 0.55, "energy over the perfect crystal, eV per atom": 0.219}}, "the methods' range, as % of their mean": 9, "each element's rough share of the states at the Fermi level within the atoms' spheres, in r²SCAN, %": {"Zr": 94, "Al": 6}, "the relaxed cells, in PBEsol": {"density, g/cm³": 5.32, "the perfect crystal's density, g/cm³": 5.49, "swelling over the perfect crystal with as many atoms, % by volume (unsure by 0.5 points or more)": 3.3, "shortest and typical distance from an atom of the first element to the nearest of the second, Å": {"Al–Al": [2.48, 2.64], "Al–Zr": [2.66, 2.8], "Zr–Zr": [2.59, 2.98]}}, "the first cell": {"vectors, Å": [[14.086, 0.0, 0.0], [0.0, 14.086, 0.0], [0.0, 0.0, 14.086]], "atoms, Å": [["Al", 10.89, 0.93, 6.27], ["Al", 4.04, 1.32, 6.87], ["Al", 6.99, 6.24, 11.61], ["Al", 0.14, 4.03, 7.84], ["Al", 8.64, 10.75, 2.83], ["Al", 7.54, 2.22, 1.01], ["Al", 9.48, 3.77, 6.07], ["Al", 8.1, 0.28, 10.41], ["Al", 0.31, 10.32, 7.78], ["Al", 6.04, 1.19, 8.65], ["Al", 7.85, 0.86, 12.86], ["Al", 9.17, 13.06, 7.19], ["Al", 0.6, 5.15, 5.36], ["Al", 11.46, 6.5, 0.96], ["Al", 11.03, 2.94, 3.92], ["Al", 5.82, 2.28, 13.09], ["Al", 3.29, 2.37, 12.63], ["Al", 8.83, 8.19, 6.07], ["Al", 0.2, 11.02, 2.74], ["Al", 6.99, 9.75, 8.2], ["Al", 8.51, 1.55, 5.16], ["Al", 2.12, 11.34, 4.46], ["Al", 2.84, 12.33, 11.09], ["Al", 3.05, 13.89, 13.45], ["Al", 5.06, 5.42, 10.01], ["Al", 13.17, 1.56, 10.16], ["Al", 1.08, 6.41, 2.59], ["Al", 12.08, 9.21, 7.76], ["Al", 2.23, 5.56, 12.74], ["Al", 12.12, 4.71, 5.99], ["Al", 11.94, 12.02, 10.91], ["Al", 12.48, 2.66, 13.7], ["Al", 12.45, 13.11, 5.07], ["Al", 4.14, 2.32, 4.38], ["Al", 8.82, 6.14, 1.26], ["Al", 13.77, 12.83, 0.97], ["Al", 4.27, 11.69, 13.24], ["Al", 13.09, 0.49, 7.62], ["Al", 0.42, 7.76, 4.79], ["Al", 0.57, 10.13, 0.37], ["Al", 3.04, 0.85, 2.13], ["Al", 12.66, 4.81, 9.94], ["Al", 10.19, 1.31, 13.98], ["Al", 9.85, 13.15, 12.24], ["Al", 2.55, 10.69, 8.92], ["Al", 5.66, 9.68, 12.7], ["Al", 11.63, 7.25, 10.44], ["Al", 3.76, 8.96, 0.31], ["Al", 1.6, 8.17, 9.31], ["Al", 6.76, 12.55, 3.3], ["Al", 10.57, 9.63, 11.5], ["Al", 2.23, 6.51, 7.28], ["Al", 5.03, 7.88, 2.61], ["Al", 9.28, 1.37, 2.64], ["Al", 7.79, 4.38, 8.11], ["Al", 1.28, 7.64, 0.08], ["Al", 6.29, 5.38, 1.45], ["Al", 1.97, 1.32, 5.29], ["Al", 10.46, 9.05, 3.78], ["Al", 2.21, 3.68, 0.47], ["Zr", 2.23, 5.18, 9.79], ["Zr", 6.48, 1.19, 3.33], ["Zr", 4.41, 8.24, 8.75], ["Zr", 10.15, 6.02, 3.84], ["Zr", 0.7, 13.75, 3.46], ["Zr", 12.69, 8.32, 13.18], ["Zr", 7.55, 10.89, 5.61], ["Zr", 8.07, 3.92, 3.27], ["Zr", 4.9, 4.83, 12.85], ["Zr", 3.94, 2.74, 9.69], ["Zr", 11.77, 7.51, 5.6], ["Zr", 10.47, 2.41, 11.28], ["Zr", 1.64, 0.74, 11.18], ["Zr", 6.04, 10.5, 1.4], ["Zr", 5.74, 8.2, 5.85], ["Zr", 2.66, 12.02, 1.56], ["Zr", 2.24, 8.99, 2.82], ["Zr", 11.55, 2.97, 8.15], ["Zr", 11.74, 11.2, 13.73], ["Zr", 3.12, 6.66, 4.56], ["Zr", 2.76, 3.81, 6.55], ["Zr", 13.5, 6.87, 7.92], ["Zr", 10.49, 3.82, 1.28], ["Zr", 8.48, 10.45, 13.45], ["Zr", 4.05, 13.4, 4.29], ["Zr", 13.36, 9.64, 10.37], ["Zr", 10.34, 5.97, 7.71], ["Zr", 4.93, 5.59, 7.22], ["Zr", 8.72, 1.75, 8.07], ["Zr", 5.11, 4.94, 4.07], ["Zr", 9.53, 13.15, 4.27], ["Zr", 4.79, 3.06, 1.53], ["Zr", 5.11, 0.17, 11.27], ["Zr", 6.97, 3.2, 10.57], ["Zr", 1.47, 1.6, 8.32], ["Zr", 4.78, 10.32, 4.15], ["Zr", 7.6, 9.0, 10.9], ["Zr", 9.99, 8.89, 1.1], ["Zr", 9.41, 5.23, 10.32], ["Zr", 12.78, 5.2, 3.28], ["Zr", 6.32, 2.93, 6.2], ["Zr", 7.71, 7.92, 3.31], ["Zr", 13.46, 2.63, 2.35], ["Zr", 6.79, 12.56, 8.67], ["Zr", 7.52, 5.78, 5.64], ["Zr", 11.5, 11.53, 2.65], ["Zr", 1.17, 12.88, 6.62], ["Zr", 0.2, 6.75, 11.36], ["Zr", 3.49, 6.03, 1.24], ["Zr", 9.55, 7.17, 12.7], ["Zr", 13.52, 2.26, 5.4], ["Zr", 0.47, 12.1, 12.5], ["Zr", 6.75, 7.67, 0.04], ["Zr", 2.13, 9.6, 11.88], ["Zr", 3.69, 13.37, 8.66], ["Zr", 0.44, 3.45, 11.89], ["Zr", 12.02, 11.96, 7.93], ["Zr", 4.73, 11.2, 6.91], ["Zr", 0.85, 1.23, 0.22], ["Zr", 6.96, 12.25, 12.19], ["Zr", 9.69, 8.64, 8.83], ["Zr", 6.43, 13.81, 6.08], ["Zr", 12.56, 0.1, 12.65], ["Zr", 8.19, 4.17, 13.22], ["Zr", 13.89, 5.12, 0.41], ["Zr", 2.52, 9.16, 6.26], ["Zr", 11.59, 5.12, 12.52], ["Zr", 5.69, 13.8, 0.73], ["Zr", 11.85, 0.44, 2.27], ["Zr", 13.29, 10.28, 5.19], ["Zr", 1.94, 3.69, 3.26], ["Zr", 10.83, 0.13, 9.45], ["Zr", 0.28, 12.78, 9.56], ["Zr", 9.27, 11.49, 9.75], ["Zr", 13.02, 8.45, 2.31], ["Zr", 5.04, 10.84, 10.25], ["Zr", 4.16, 7.47, 11.74], ["Zr", 7.2, 6.97, 8.69], ["Zr", 8.89, 13.02, 1.06], ["Zr", 10.3, 10.7, 6.1]]}, "run_times": ["melting and quenching, on the learned potential PET-MAD-XS, 3 runs (140 atoms): 821 to 833 s each on 4 vCPUs (Intel Xeon).", "relaxations with the learned potential PET-MAD, and not DFT, 4 runs (140 to 210 atoms): 23 to 410 s each on 4 vCPUs (AMD EPYC, Intel Xeon).", "PBEsol relaxation, in VASP, 8 runs (140 to 210 atoms): 299 to 3,699 s each on 32 vCPUs (AMD EPYC, Intel Xeon).", "r²SCAN single point with optical matrix elements, in VASP, 6 runs (140 to 210 atoms): 1,244 to 5,516 s each on 32 vCPUs (AMD EPYC, Intel Xeon).", "PBEsol single point with optical matrix elements, in VASP, 6 runs (140 to 210 atoms): 778 to 4,433 s each on 32 vCPUs (AMD EPYC, Intel Xeon).", "LDA single point with optical matrix elements, in VASP, 6 runs (140 to 210 atoms): 966 to 3,874 s each on 32 vCPUs (AMD EPYC, Intel Xeon)."]}